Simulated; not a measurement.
{"formula": "AgCdSb", "space_group": "F-43m", "property": "orbital make-up of the electronic states", "method": {"name": "r²SCAN+rVV10, with Löwdin's projections of the states", "program": "our DFT code", "known_error": "In our tests on 61 crystals, our DFT code and VASP agreed within 0.05 eV on a centre and 1 point on a share nine times in ten, but another choice of orbitals often changes a share by 10 to 60% of itself, and typically moves a centre by 0.1 eV, or by 0.3 for an early metal's d and 0.7 for a metal's p."}, "notes": ["Our DFT code projects the states on free atoms' orbitals, made orthogonal by Löwdin's method, and our own script averages over energy, so counts and shares are approximate.", "A shell's centre is the mean energy of the middle 80% of its filled states, over all its element's atoms, and its marks are the means around their 10% and 90% points. Its count includes its share of the bonds, so a formally empty shell has one too.", "In our tests against measurement (in arXiv:1505.05245 and arXiv:2007.11150), r²SCAN put the d states of Zn and Cd 1.6 to 3.2 eV too high.", "Energies are from the Fermi level, and states are counted down to −12 eV, or −17 for Cd 4d, Sb 5s and Sb 5p. A shell may have gaps between its marks, so its centre is a mean and needn't be a level. Weight in a distant band can pull a mark far out, and the centre too.", "Densities of states are of both spins, and are converged to about 5%, except beside narrow peaks and in dips. Those at the Fermi level are averaged over about 0.1 eV, so beside a steep edge they take in its tail.", "The rest of the states lies in shells that aren't named, such as most elements' outer s, or in no orbital, as between the atoms. Most metals' empty p shells aren't projected on, so their neighbours' counts and shares take in part of that weight.", "These states are calculated without spin–orbit coupling, which would split Sb 5p."], "structure": {"cell": {"a": 6.578}, "sites": [["Ag", "4a", 0, 0, 0], ["Cd", "4c", 0.25, 0.25, 0.25], ["Sb", "4d", 0.75, 0.75, 0.75]], "relaxed_in": "r²SCAN+rVV10", "starting_structure": "a calculated one from the Materials Project"}, "values": {"filled_shells": {"Ag 4d": {"electrons_per_atom": 9.8, "centre_eV": -5.48, "lower_mark_eV": -6.2, "upper_mark_eV": -4.4}, "Cd 4d": {"electrons_per_atom": 10.0, "centre_eV": -9.37, "lower_mark_eV": -9.5, "upper_mark_eV": -9.0}, "Sb 5s": {"electrons_per_atom": 1.8, "centre_eV": -9.48, "lower_mark_eV": -10.7, "upper_mark_eV": -3.8}, "Sb 5p": {"electrons_per_atom": 4.1, "centre_eV": -2.95, "lower_mark_eV": -6.1, "upper_mark_eV": -0.6}}, "states_at_the_fermi_level_per_eV_per_atom": 0.28, "mean_states_per_eV_per_atom_in_ranges_from_the_fermi_level": {"−1.5 to 0 eV": 0.36, "−0.3 to 0 eV": 0.3, "0 to 0.3 eV": 0.27, "0 to 1.5 eV": 0.31}, "shares_at_the_fermi_level_percent": {"Sb 5p": 59, "Ag 4d": 9, "Sb 5s": 3, "Cd 4d": 1, "the rest": 28}, "states_at_the_fermi_level_per_eV_per_atom_of_its_element": {"Ag 4d": 0.076, "Cd 4d": 0.005, "Sb 5s": 0.022, "Sb 5p": 0.51}}, "ground_state": {"method": "r²SCAN+rVV10", "program": "our DFT code", "energy_above_hull_meV_per_atom": 70, "magnetic_order": "none"}, "notes_on_the_results": {"notes": ["Within 1.5 eV of the Fermi level the density of states, per eV and atom and averaged over about 0.1 eV, is highest (0.52) at +1.35 eV. Within 1.5 eV of the Fermi level it is lowest (0.18) at +0.55 eV."]}, "run_times": {"this_property": ["Our DFT code, r²SCAN+rVV10 single point with density of states (3 atoms, 9×9×9 k-mesh, 17×17×17 k-mesh for the density of states): 17 s on 4 vCPUs (AMD EPYC)."]}}